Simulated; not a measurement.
{"material": "amorphous SiO₂/largely crystalline HfO₂ with an oxide layer of 75% Lu and 25% Sn", "family": "dipole layers between amorphous silica and largely crystalline hafnia", "design": {"dopant": "Sn", "codopant": "Lu", "share": 75}, "added_cations_1e14_per_cm2": {"Lu": 5.44, "Sn": 1.81}, "method": "Learned potentials made this structure. NEP89 quenched the two films, and PET-MAD relaxed them, and then, with every mass set to 25 u, melted the middle of the stack at 5000 K, held it at 3200 K for 4.5 ps, cooled it to 1400 K in 9 ps and then to 100 K, and relaxed it. r²SCAN at 500 eV (PAW, Γ point, dipole correction) then relaxed it for up to 12 steps, towards 0.12 eV/Å. Atoms tagged 0 stayed where the potentials put them, and those tagged 2 moved as one body. The undoped stacks' and crystalline oxides' values were calculated beforehand in the DFT code, with the same PAW files. A threshold shift is the vacuum step of a blank, which is the same stack with a layer of HfO₂, less this stack's.", "check_against_measurements": "This method missed its check: for six elements, differences between mean shifts were 0.32 V off, where 0.25 was allowed and predicting no change gives 0.44. That supports a large change's direction, and not its size. The other quantities are unchecked. No measured shift was compared for Lu. No measured shift was compared for Sn.", "limits": "There is no silicon channel, gate metal or fixed charge, and the layer was put at the interface by hand. The potentials have no explicit long-range electrostatics. PET-MAD's energies favour large dipoles more than r²SCAN's do, so it probably exaggerates differences between layers. The slab's free faces can set its gap. The melt's height is fixed by an assumed volume for each oxide, which the added thickness mostly repeats.", "note": "This is one small glass. Its step scatters from glass to glass by 0.6 to 1.2 V, depending on the layer, so only the mean of many is a prediction. A state's shares are as the DFT code divides it among the atoms, and another division would give other shares.", "zero_of_the_shifts": "The blank only adds HfO₂ to HfO₂, which should shift nothing, yet its vacuum step lies 0.26 ± 0.05 V from that of the stack with no layer, for an unknown cause. So the zero of these shifts is unsure by about that much, and those from the blank were mostly more negative than the measured ones.", "threshold_shift_of_all_cells_V": {"mean": -0.332, "standard_error": 0.072, "cells": 120, "mean_from_the_stack_with_no_layer": -0.061}, "r2SCAN": {"vacuum_step_hafnia_less_silica_eV": -1.202, "slab_gap_eV": 2.918, "highest_filled_state_shares": {"Si": 0.0, "O": 0.94, "Hf": 0.04, "Lu": 0.02, "Sn": 0.0}, "lowest_empty_state_shares": {"Si": 0.04, "O": 0.6, "Hf": 0.02, "Lu": 0.03, "Sn": 0.31}, "threshold_shift_V": -0.88, "largest_force_left_eV_per_angstrom": 0.111, "dopants": {"Lu": {"effective_coordination_number": 5.07, "oxygen_bond_angstrom": 2.191, "share_of_its_oxygens_on_Si": 0.58, "share_of_its_oxygens_on_Hf": 0.38}, "Sn": {"effective_coordination_number": 4.56, "oxygen_bond_angstrom": 2.021, "share_of_its_oxygens_on_Si": 0.5, "share_of_its_oxygens_on_Hf": 0.38}}, "Si_O_Si_bridges": 40, "oxygens_on_one_Si": 16, "O_O_bonds": 0}, "structure_from_the_learned_potentials": {"cell_angstrom": [10.5, 10.5, 29.0], "elements": "Si Si Si O O Si O Si O O O O O Si O Si O Si O O O Si O O Si O O O O O Si Si Si O Si Si O Si O O O O Si O Si O O O O O Si Si O O O Si Si O O O Si O O Si O O O O O O O O Hf O O O Hf O O O O O O O O O O O Hf Hf O O O O Hf O Hf Hf Hf Hf Hf O O O O Hf O Hf O Hf Hf O O O O Hf O O Hf O Hf Hf Hf O O Hf Hf O Hf Hf O O O O Hf O O O O O O O O O O Lu O O O O O Lu Lu O O Lu O Sn Lu O Sn O Lu O O", "tags": "100000100111101010100010000011111100110000011010001111111110111101101000122212212212222111111221112121211212122211211122211221112212212111221221111111111111111111111", "positions_angstrom": [[3.884, 7.749, 11.416], [4.351, 6.326, 8.728], [2.448, 8.462, 7.879], [2.838, 4.144, 6.039], [7.627, 9.33, 5.181], [5.653, 1.527, 7.628], [5.119, 0.731, 8.976], [7.677, 0.293, 5.876], [6.146, 0.677, 6.309], [9.324, 4.276, 16.359], [8.345, 9.454, 10.793], [4.049, 6.556, 10.323], [4.228, 4.724, 16.351], [7.079, 5.138, 5.981], [6.235, 10.162, 12.631], [1.261, 4.443, 6.289], [0.649, 2.7, 9.921], [0.442, 7.311, 6.23], [3.961, 9.232, 10.702], [1.574, 8.473, 6.496], [0.241, 3.421, 5.488], [9.214, 2.897, 5.804], [8.244, 7.376, 12.45], [8.537, 1.519, 5.145], [8.112, 7.9, 5.811], [5.745, 7.101, 8.57], [7.882, 7.853, 7.432], [10.353, 6.924, 7.68], [2.764, 4.025, 10.221], [0.321, 0.229, 11.039], [0.394, 7.021, 9.27], [9.155, 0.348, 10.94], [8.577, 7.848, 10.941], [0.691, 5.586, 9.965], [7.291, 6.694, 8.421], [4.309, 4.074, 6.717], [2.563, 6.208, 14.614], [5.571, 9.046, 13.519], [3.362, 9.729, 8.227], [4.557, 2.524, 7.03], [8.149, 4.062, 5.42], [8.451, 0.153, 7.293], [8.473, 1.536, 8.162], [10.093, 7.708, 10.488], [3.851, 10.424, 9.584], [7.405, 5.312, 7.573], [1.536, 8.175, 9.177], [3.285, 7.091, 7.793], [7.002, 2.208, 8.232], [9.685, 7.836, 5.377], [3.105, 4.736, 15.176], [8.95, 2.868, 15.534], [7.832, 6.812, 9.93], [3.778, 3.806, 14.054], [8.862, 1.136, 12.312], [2.83, 9.558, 15.123], [1.359, 1.502, 10.769], [8.888, 1.244, 9.66], [4.244, 9.563, 14.321], [4.376, 4.826, 8.152], [1.751, 7.214, 13.596], [5.024, 7.781, 12.59], [1.759, 1.931, 12.288], [1.348, 4.156, 9.492], [0.984, 4.418, 7.908], [2.752, 1.001, 10.103], [10.15, 9.86, 18.283], [9.368, 2.627, 7.402], [3.088, 8.728, 16.484], [7.318, 6.586, 5.247], [1.026, 5.926, 5.651], [5.529, 4.662, 5.792], [1.216, 10.06, 19.652], [3.726, 6.392, 22.033], [6.214, 1.146, 23.792], [3.727, 9.891, 22.034], [6.532, 2.878, 19.749], [6.256, 6.392, 21.835], [1.009, 6.388, 21.856], [5.125, 4.634, 20.135], [6.213, 4.643, 23.789], [3.414, 1.138, 23.853], [0.082, 2.693, 18.166], [8.654, 8.14, 23.855], [0.968, 4.638, 23.812], [6.214, 8.148, 23.785], [8.983, 2.885, 22.04], [9.281, 7.488, 16.09], [6.336, 9.839, 19.688], [3.84, 8.052, 18.225], [5.101, 8.136, 20.167], [10.375, 4.628, 20.138], [2.359, 8.329, 19.588], [6.256, 9.899, 21.831], [2.265, 6.389, 23.436], [7.98, 2.924, 18.312], [1.289, 6.434, 19.692], [9.053, 4.603, 18.57], [10.101, 1.137, 22.335], [9.131, 1.157, 18.495], [7.506, 9.89, 23.42], [10.328, 7.999, 20.084], [1.01, 9.89, 21.854], [5.159, 6.469, 18.231], [2.621, 6.324, 18.066], [2.265, 2.887, 23.435], [7.628, 4.642, 20.066], [10.098, 4.636, 22.338], [7.678, 9.672, 17.659], [7.506, 6.39, 23.422], [2.265, 9.889, 23.436], [8.983, 9.888, 22.038], [2.035, 0.335, 17.941], [3.795, 1.635, 16.434], [6.258, 2.888, 21.832], [1.339, 2.915, 19.803], [2.41, 4.724, 20.014], [7.615, 0.966, 19.796], [7.506, 2.886, 23.421], [3.414, 8.139, 23.852], [4.845, 4.641, 22.316], [3.88, 4.732, 18.486], [6.522, 6.412, 19.73], [1.01, 2.883, 21.853], [3.729, 2.89, 22.036], [9.097, 8.041, 18.345], [3.823, 1.221, 18.469], [10.49, 6.284, 18.079], [4.844, 8.143, 22.314], [4.846, 1.141, 22.315], [5.149, 1.19, 20.154], [0.969, 8.14, 23.812], [8.652, 4.636, 23.853], [8.757, 1.42, 16.422], [10.099, 8.139, 22.338], [5.301, 2.947, 18.116], [10.36, 1.171, 20.195], [1.747, 8.711, 14.184], [0.97, 1.141, 23.812], [8.656, 1.136, 23.854], [9.2, 9.874, 14.501], [8.984, 6.389, 22.043], [3.412, 4.641, 23.85], [4.873, 9.907, 18.26], [7.954, 6.286, 18.23], [6.843, 1.61, 13.021], [2.458, 7.318, 12.146], [6.79, 8.566, 14.661], [10.332, 2.405, 14.772], [1.718, 4.17, 15.812], [0.185, 6.738, 13.854], [5.378, 2.829, 15.883], [1.642, 2.033, 16.469], [6.233, 0.965, 15.111], [7.593, 3.099, 14.703], [3.579, 3.222, 11.991], [1.916, 0.427, 15.03], [8.868, 7.917, 14.213], [0.294, 5.807, 15.992], [2.466, 1.202, 20.152], [7.59, 10.263, 15.768], [7.636, 8.234, 19.774], [0.307, 0.774, 13.58], [2.691, 3.023, 18.254], [5.42, 2.523, 11.956]]}, "structure_after_r2SCAN": {"cell_angstrom": [10.5, 10.5, 29.0], "elements": "Si Si Si O O Si O Si O O O O O Si O Si O Si O O O Si O O Si O O O O O Si Si Si O Si Si O Si O O O O Si O Si O O O O O Si Si O O O Si Si O O O Si O O Si O O O O O O O O Hf O O O Hf O O O O O O O O O O O Hf Hf O O O O Hf O Hf Hf Hf Hf Hf O O O O Hf O Hf O Hf Hf O O O O Hf O O Hf O Hf Hf Hf O O Hf Hf O Hf Hf O O O O Hf O O O O O O O O O O Lu O O O O O Lu Lu O O Lu O Sn Lu O Sn O Lu O O", "tags": "100000100111101010100010000011111100110000011010001111111110111101101000122212212212222111111221112121211212122211211122211221112212212111221221111111111111111111111", "positions_angstrom": [[3.863, 7.866, 11.381], [4.351, 6.326, 8.728], [2.448, 8.462, 7.879], [2.838, 4.144, 6.039], [7.627, 9.33, 5.181], [5.653, 1.527, 7.628], [5.117, 0.75, 8.969], [7.677, 0.293, 5.876], [6.146, 0.677, 6.309], [9.233, 4.658, 16.138], [8.347, 9.529, 10.831], [4.061, 6.634, 10.33], [4.13, 5.162, 16.209], [7.079, 5.138, 5.981], [6.178, 10.416, 12.503], [1.261, 4.443, 6.289], [0.598, 2.77, 9.933], [0.442, 7.311, 6.23], [3.942, 9.345, 10.69], [1.574, 8.473, 6.496], [0.241, 3.421, 5.488], [9.214, 2.897, 5.804], [8.159, 7.475, 12.434], [8.537, 1.519, 5.145], [8.112, 7.9, 5.811], [5.745, 7.101, 8.57], [7.882, 7.853, 7.432], [10.353, 6.924, 7.68], [2.713, 4.161, 10.14], [0.323, 0.319, 11.087], [0.356, 7.062, 9.274], [9.157, 0.42, 10.945], [8.549, 7.911, 10.93], [0.558, 5.612, 9.969], [7.291, 6.694, 8.421], [4.309, 4.074, 6.717], [2.484, 6.658, 14.539], [5.485, 9.328, 13.405], [3.362, 9.729, 8.227], [4.557, 2.524, 7.03], [8.149, 4.062, 5.42], [8.451, 0.153, 7.293], [8.473, 1.536, 8.162], [10.069, 7.796, 10.477], [3.819, 10.489, 9.551], [7.405, 5.312, 7.573], [1.534, 8.179, 9.176], [3.285, 7.091, 7.793], [7.002, 2.208, 8.232], [9.685, 7.836, 5.377], [3.026, 5.176, 15.033], [8.888, 3.243, 15.317], [7.838, 6.848, 9.923], [3.749, 4.262, 13.924], [8.832, 1.31, 12.239], [2.741, 9.92, 14.942], [1.36, 1.584, 10.74], [8.936, 1.261, 9.631], [4.16, 9.91, 14.158], [4.376, 4.826, 8.152], [1.651, 7.587, 13.468], [4.968, 7.976, 12.586], [1.795, 2.07, 12.226], [1.267, 4.219, 9.488], [0.984, 4.418, 7.908], [2.691, 1.066, 9.988], [10.004, 10.289, 18.092], [9.368, 2.627, 7.402], [2.939, 9.074, 16.289], [7.318, 6.586, 5.247], [1.026, 5.926, 5.651], [5.529, 4.662, 5.792], [1.067, 10.502, 19.454], [3.552, 6.836, 21.83], [6.039, 1.59, 23.59], [3.552, 10.335, 21.832], [6.386, 3.309, 19.554], [6.082, 6.836, 21.633], [0.835, 6.832, 21.654], [4.962, 5.064, 19.941], [6.038, 5.087, 23.587], [3.24, 1.582, 23.65], [-0.036, 3.075, 17.947], [8.479, 8.584, 23.653], [0.794, 5.082, 23.61], [6.039, 8.592, 23.583], [8.809, 3.329, 21.838], [9.163, 7.839, 15.986], [6.183, 10.271, 19.496], [3.68, 8.481, 18.057], [4.928, 8.58, 19.969], [10.204, 5.033, 19.944], [2.189, 8.757, 19.402], [6.081, 10.343, 21.629], [2.091, 6.833, 23.233], [7.854, 3.352, 18.138], [1.128, 6.871, 19.508], [8.881, 5.049, 18.383], [9.926, 1.581, 22.133], [8.984, 1.582, 18.307], [7.332, 10.334, 23.218], [10.159, 8.427, 19.894], [0.836, 10.334, 21.652], [4.99, 6.911, 18.049], [2.446, 6.745, 17.862], [2.091, 3.331, 23.233], [7.464, 5.084, 19.87], [9.924, 5.08, 22.136], [7.529, 10.088, 17.478], [7.332, 6.834, 23.22], [2.091, 10.333, 23.234], [8.808, 10.332, 21.836], [1.932, 0.727, 17.75], [3.688, 2.09, 16.237], [6.084, 3.332, 21.63], [1.181, 3.35, 19.607], [2.247, 5.166, 19.828], [7.454, 1.39, 19.593], [7.332, 3.33, 23.219], [3.239, 8.583, 23.649], [4.67, 5.085, 22.114], [3.719, 5.16, 18.307], [6.356, 6.852, 19.534], [0.836, 3.327, 21.651], [3.554, 3.334, 21.834], [8.933, 8.469, 18.164], [3.694, 1.646, 18.278], [10.325, 6.68, 17.927], [4.669, 8.587, 22.112], [4.672, 1.585, 22.113], [4.989, 1.633, 19.956], [0.795, 8.584, 23.61], [8.478, 5.08, 23.651], [8.595, 1.835, 16.237], [9.925, 8.583, 22.135], [5.179, 3.376, 17.923], [10.2, 1.613, 20.0], [1.664, 9.135, 13.926], [0.796, 1.585, 23.61], [8.482, 1.58, 23.652], [9.098, 10.179, 14.413], [8.809, 6.833, 21.841], [3.238, 5.085, 23.648], [4.73, 10.331, 18.056], [7.78, 6.72, 18.039], [6.81, 1.897, 12.869], [2.393, 7.508, 12.041], [6.676, 8.907, 14.58], [10.286, 2.707, 14.636], [1.64, 4.561, 15.606], [0.099, 7.138, 13.764], [5.268, 3.255, 15.684], [1.511, 2.445, 16.298], [6.109, 1.358, 14.928], [7.574, 3.45, 14.418], [3.517, 3.488, 11.948], [1.851, 0.785, 14.925], [8.711, 8.231, 14.135], [0.232, 6.207, 15.872], [2.311, 1.64, 19.956], [7.466, 10.662, 15.595], [7.469, 8.666, 19.589], [0.254, 0.989, 13.497], [2.557, 3.447, 18.074], [5.362, 2.813, 11.847]]}, "run_times": ["melt and quench of 2 cells with the learned potential PET-MAD, 64 runs (165 atoms): 3,863 to 7,156 s each on 4 vCPUs (AMD EPYC).", "r²SCAN relaxation, 128 runs (165 atoms): 141 to 1,082 s each on 16 vCPUs (AMD EPYC, Intel Xeon).", "HSE06 single point, 4 runs (165 atoms): 471 to 678 s each on 16 vCPUs (AMD EPYC)."]}